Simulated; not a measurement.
{"formula": "LiAuIn2Te4", "space_group": "I-42m", "property": "band gap", "method": {"name": "HSE06, without phonons or spin–orbit coupling, but for the values that name the coupling", "program": "dft", "known_error": "In our tests on 150 semiconductors to which it gave 1 to 4 eV, HSE06 missed the measured gap by 0.3 eV on average, and was up to about 1 eV too narrow in ionic ones."}, "notes": ["The change that spin–orbit coupling makes to the gap is from HSE06 made self-consistent with it.", "In our tests on 16 gaps under 4 eV, HSE06 with the coupling was 0.2 eV narrower than measured on average, and it can be 1 eV narrower in an ionic crystal."], "structure": {"cell": {"a": 6.331, "c": 12.949}, "sites": [["Li", "2a", 0, 0, 0], ["Au", "2b", 0, 0, 0.5], ["In", "4d", 0, 0.5, 0.25], ["Te", "8i", 0.2476, 0.2476, 0.1186]], "relaxed_in": "r²SCAN+rVV10", "starting_structure": "a calculated one from the Alexandria database"}, "values": {"band_gap_eV": 1.0, "gap_type": "direct", "valence_top_at": "Γ", "conduction_bottom_at": "Γ", "least_direct_gap_eV": 1.0, "band_gap_with_spin_orbit_eV": 0.76, "least_direct_gap_with_spin_orbit_eV": 0.76}, "ground_state": {"method": "r²SCAN+rVV10", "program": "dft", "energy_above_hull_meV_per_atom": 33, "band_gap_eV": 0.61, "band_gap_with_spin_orbit_eV": 0.42, "magnetic_order": "none"}, "notes_on_the_results": {"notes": ["The coupling changes the ground state's gap by at most a third, and on average narrows its direct gaps by under a third of the least one, so the bands are taken not to be inverted by it."]}, "run_times": {"this_property": ["HSE06 single point with band energies, 2 runs (8 atoms): 23 s (32 k-points, bands at 2 k-points) and 54 s (75 k-points, bands at 3 k-points) on 16 vCPUs (Intel Xeon).", "HSE06+SOC single point (8 atoms, 75 k-points): 3.8 min on 16 vCPUs (Intel Xeon).", "Together these used 81 vCPU-minutes."]}}